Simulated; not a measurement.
{"formula": "HgCd2Se3", "space_group": "Cc", "property": "refractive index and optical absorption", "method": {"name": "r²SCAN+rVV10 by independent particles, moved to HSE06's gap, without excitons, local fields, phonons or spin–orbit coupling", "program": "dft", "known_error": "In our tests on 54 crystals with direct gaps over 1.2 eV, it missed the refractive index measured below the gap by 3% on average, while Abbe numbers were about a quarter too high, and absorption near the edge was often only half the measured."}, "notes": ["The remaining notes are on the crystal's structure and ground state.", "With spin–orbit coupling a gap in r²SCAN+rVV10 is usually too narrow, so it needn't be nearer the real one than the gap without."], "caution": "Some of these results are doubtful; see the notes after them.", "values": {"refractive_index_at_long_wavelengths": 2.74, "electronic_permittivity": 7.52, "refractive_index_at_589_nm": 2.82, "refractive_index_at_589_nm_by_polarisation": {"at 3° from a": 2.81, "along b": 2.81, "nearly perpendicular to the ab plane": 2.83}, "birefringence_at_long_wavelengths": 0.011, "birefringence_at_589_nm": 0.02, "abbe_number": null, "onset_of_direct_absorption_at_1_per_μm_eV": 0.96, "onset_above_band_gap_eV": 0.02, "onset_of_direct_absorption_at_10_per_μm_eV": 2.31, "direct_absorption_at_589_nm_per_μm": 8.6, "efficiency_of_an_ideal_solar_cell_0.5_μm_thick_by_direct_absorption_percent": 29.6}, "structure": {"cell": {"a": 7.488, "b": 12.97, "c": 7.495, "beta": 109.52}, "sites": [["Hg", "4a", 0, 0.0839, 0], ["Cd", "4a", 0.0005, 0.25, 0.5007], ["Cd", "4a", 0.4986, 0.083, 0.5007], ["Se", "4a", 0.3732, 0.4159, 0.1234], ["Se", "4a", 0.3744, 0.2486, 0.627], ["Se", "4a", 0.3773, 0.0836, 0.127]], "relaxed_in": "r²SCAN+rVV10", "starting_structure": "a calculated one from the Alexandria database"}, "ground_state": {"method": "r²SCAN+rVV10", "program": "dft", "energy_above_hull_meV_per_atom": 12, "magnetic_order": "none"}, "notes_on_the_results": {"notes": ["Every transition is moved up by 0.50 eV, which makes the least direct gap 0.93 eV, as in HSE06. That is also its band gap.", "The transition across r²SCAN+rVV10's least direct gap, at Γ, is allowed: its Kane energy 2|p|²/m is 9.43 eV, as a mean over polarisations. That is summed over the 3 transitions within about 0.03 eV of the lowest.", "The polarisations' onsets lie close together: their spread, from where one reaches 1 per μm to where all do, is 0.01 eV.", "Up to 8 eV, the mean ε₂, smoothed, has peaks of 6.5 at 3.6 eV, 9.8 at 6.1 eV and 8.1 at 7.5 eV.", "Light of 589 nm lies above the direct gap, so the index there is the real part of a complex one, which we haven't tested and which can change fast with the wavelength. The mean index rises by 0.0611 from 656 to 486 nm, for an Abbe number of 29.7, which doesn't count, since the crystal absorbs at or near those wavelengths.", "Sunlight (AM1.5G) offers 51.6 mA/cm² above the band gap of 0.93 eV, of which a film 500 nm thick on a mirror, with no reflection at its front, absorbs 49.8. With only the radiative loss of a perfect absorber with that gap, a film's efficiency would be 29.6%. That is as uncertain as the absorption near the edge.", "The shift exceeds the gap that it corrects, so the strength of the absorption near the edge is uncertain.", "Spin–orbit coupling, which is left out, narrows the least direct gap by 0.12 eV, and may move the onsets by as much.", "The onsets share the error of HSE06's gap. In our tests on 27 semiconductors to which it gave under 1 eV, HSE06 missed the measured gap by 0.2 eV on average.", "The remaining notes are on the crystal's structure and ground state.", "In r²SCAN+rVV10, a gap as narrow as this crystal's is often half the real one, or less."]}, "run_times": {"this_property": ["HSE06 single point (12 atoms, 60 k-points): 38 s on 32 vCPUs (AMD EPYC).", "r²SCAN+rVV10 single point with independent-particle optics, 2 runs (12 atoms, 96 k-points): 32 s (1 k-point for the optics, 16 empty bands) and 22 min (61 empty bands) on 16 vCPUs (AMD EPYC).", "Together these used 6.3 vCPU-hours."]}}